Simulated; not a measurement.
{"fragment": "RuH2(PF3)4", "formula": "RuP4H2F12", "covered_by": "H*, 16 in the cell, or 10.1 a nm²", "face": "Ru(0001)", "about": "Part of a network of reactions for the thermal atomic layer deposition of Ru on itself. The slab was cut from the crystal at rev-vdW-DF2's lattice (a = 2.711, c = 4.276 Å), and is 6.4 Å thick, with its lowest 50% of atoms held. In rev-vdW-DF2's tests of this slab with Cl, CO and an adatom, a finer k-mesh than the energies' moved an energy of adsorption by up to 0.01 eV (0.5%), a wider cell (where the site was the same) by 0.01 eV (0.6%), and more held layers by 0.07 eV (3.3%), where the percentages are of those energies' mean size.", "method": "Plane-wave PAW DFT in our DFT code. rev-vdW-DF2 made the structures and vibrations, from starts that learned potentials proposed, and r²SCAN+rVV10, optB88-vdW and RPBE are single points on those structures. optB88-vdW is close kin to rev-vdW-DF2, so their agreement shows little. RPBE has no dispersion, so it binds large fragments too weakly, to the slab and to each other. A star marks what is adsorbed. Energies are electronic, with no zero-point energy unless they say so. PET-MAD ran with D3 dispersion. The slab is Ru100, with its lowest 50 atoms held, in a cell of 1.59 nm² by 27.5 Å, with a dipole correction. Its k-mesh is 2×2 shifted for structures and 3×3 shifted for energies, which are extrapolated from a Gaussian smearing of 0.2 eV. Each energy had a search for lower electronic states. rev-vdW-DF2's also tested for a magnet, and the other methods have spin only where it found one. In a bond or a structure the slab's atoms are marked (s) and the layer's (l), and z is from the slab's highest atom under the layer alone. Atoms count as bonded within 1.22 times the sum of their covalent radii plus 0.1 Å, and hollows of different stacking aren't told apart. Wavenumbers are with the slab held still, so by the reduced mass the stretch of a bond to one of its atoms is too low, by up to about half where that atom is much the lighter. The layer is held still too, so the stretch of a heavy atom's bond to one of its light atoms can be several times too low. The layer's copies are spectators, and whatever the equation names is added to them. Every structure has that same count, which stay whole on the slab but are arranged anew, and its energy is taken against the layer alone, as its own search arranged it, which needn't be the lowest way. What is added can squeeze the spectators into the rest of a small cell, which can cost more than on a wide face at this coverage. Only a metal atom that is added, bare or in a complex, may bond to spectators, and not if one of its ligands is their like. Any other bond to one counts as another species, and so as another step. Whether such a layer would form, or last at a process's temperature, isn't tested here.", "the_layer_alone_in_rev-vdW-DF2": {"copies_by_their_bonds": {"H to 3 Ru": 16}}, "known_errors": ["Against 9 binding energies of H, O and small molecules on Ru, Rh and Ir, derived from measurements, the mean absolute error was 0.33 eV (29% of the mean size) in rev-vdW-DF2, 0.49 (43%) in r²SCAN+rVV10, 0.33 (29%) in optB88-vdW and 0.29 (25%) in RPBE. In rev-vdW-DF2, all of them were too strong. RPBE's error is mostly that of NH₃ and two alkanes, which it binds too weakly or not at all. In rev-vdW-DF2, 7 differences between them of over 0.2 eV (0.61 on average) were 25% off, and 100% had the right sign. So rev-vdW-DF2 missed our pass mark (0.2 eV and 25%, with differences under 50% off and 85% right in sign). Trends between faces are barely tested. No measured case had a halogen, a precursor or a large ligand, or was on Mo or a compound.", "In all 26 whole reactions that were checked against tabulated enthalpies (of metal halides, carbonyls and RuO₄), all four methods put the way from the gaseous precursor to the film too far uphill, by a mean 1.6 to 1.9 eV a molecule (47% to 57% of the mean size). Their spread doesn't show this error, and how it's shared among the steps is unknown.", "That check is of clean faces. Among spectators only two values were checked, water's binding among O on Ru and CO's barrier to burning among O on Rh (with 0.44 of a layer, against the measured 0.5), and the mean absolute error was 0.18 eV (20% of the mean size) in rev-vdW-DF2, 0.33 (37%) in r²SCAN+rVV10, 0.18 (21%) in optB88-vdW and 0.27 (30%) in RPBE. These are too few for a pass.", "A lower arrangement may exist. A fragment that is no step's reactant has seldom had such a start.", "Of 161 random states and tops on covered faces, a search twice as long from another seed found one lower by over 0.1 eV for 29 (18%), by 1.12 eV at most, and only a higher one for 25. It found one for 1 of the 2 that had none.", "In 14 random cases with no spin in the narrower cells, VASP's r²SCAN+rVV10 gave the saddles' heights over their two ends within 0.008 eV of this program's on average (1.0% of their mean size), and 0.04 eV at worst."], "search": "The learned potential PET-MAD relaxed 56 starts, and then 32 changes to the lowest. The starts brought the free molecule down onto the layer or into a hole in it, or took its poses from the clean face, so a lower form may lie behind a barrier. One more had DFT's state on the clean face, held while the spectators settled. Some were set aside, as it broke up (19 starts); it bonded to a spectator (2 starts). Another learned potential relaxed the lowest again. DFT relaxed 7 of the proposed structures.", "reaction": "RuH2(PF3)4(g) → RuH2(PF3)4*", "its_energy_eV": {"covered": {"rev-vdW-DF2": -0.55, "r²SCAN+rVV10": -0.74, "optB88-vdW": -0.79, "RPBE": 0.32, "range": "1.11 eV, 185% of their mean size (0.24 eV without RPBE)", "signs": "differ, but only by RPBE's"}, "clean": {"rev-vdW-DF2": -0.66, "r²SCAN+rVV10": -1.07, "optB88-vdW": -0.89, "RPBE": 0.8}}, "rise_from_the_clean_face_eV": {"rev-vdW-DF2": 0.1, "r²SCAN+rVV10": 0.33, "optB88-vdW": 0.1, "RPBE": -0.48, "range": "0.81 eV, 321% of their mean size (0.23 eV without RPBE)", "signs": "differ, but only by RPBE's"}, "entrance": "PET-MAD pressed the molecule through the layer onto the slab and lifted it off in several ways, and DFT relaxed only the highest point of the lowest one or two, with the height of its centre held and springs that keep its bonds from stretching far, which can raise it. A point whose layer then moved by over 0.8 Å is passed over, so the easiest way in may be lower. It lay 4.0 Å from the slab, and at -0.31 eV against the free molecule in rev-vdW-DF2. So no clear barrier over the gas was seen, but the potential may hide one further in.", "in_rev-vdW-DF2": {"bonded": "it lies clear of the slab", "bonded_on_the_clean_face": "H to 1 Ru", "bonds_to_the_slab_Å": "none, and the nearest contact is 3.10 Å", "own_bonds_Å": {"Ru1–P3": 2.23, "F2–P3": 1.57, "P3–F4": 1.57, "P3–F5": 1.57, "Ru1–P7": 2.26, "F6–P7": 1.58, "P7–F8": 1.58, "P7–F9": 1.58, "Ru1–P11": 2.23, "F10–P11": 1.57, "P11–F12": 1.57, "P11–F13": 1.57, "Ru1–P15": 2.26, "F14–P15": 1.58, "P15–F16": 1.58, "P15–F17": 1.57, "Ru1–H18": 1.65, "Ru1–H19": 1.65}, "bader_charge_e": -0.09, "bader_charges_e": {"Ru1": 0.15, "F2": -0.81, "P3": 2.44, "F4": -0.8, "F5": -0.79, "F6": -0.79, "P7": 2.37, "F8": -0.8, "F9": -0.8, "F10": -0.79, "P11": 2.44, "F12": -0.81, "F13": -0.8, "F14": -0.79, "P15": 2.39, "F16": -0.79, "F17": -0.79}, "work_function_eV": {"the_layer_alone": 5.28, "with_it": 5.26}, "wavenumbers_cm-1": "7i 4 10 20 23 25 27 32 34 35 50 61 66 72 75 168 169 184 205 208 211 214 214 218 283 291 292 339 342 349 359 365 365 374 378 479 481 487 509 576 625 685 713 803 810 814 823 825 833 844 849 852 853 864 895 1892 1918", "to_the_nearest_spectators_Å": ["H19–H(l) 2.36", "H19–H(l) 2.70", "H19–H(l) 2.77"], "structure_Å": "Ru1 0.00 0.00 4.71; F2 0.45 -2.94 3.40; P3 -0.50 -2.14 4.36; F4 -1.88 -2.57 3.72; F5 -0.49 -3.16 5.57; F6 -2.90 1.44 5.60; P7 -2.02 0.96 4.37; F8 -2.10 2.29 3.52; F9 -3.14 0.15 3.61; F10 2.13 2.36 5.63; P11 1.34 1.76 4.41; F12 2.55 1.55 3.44; F13 0.80 3.10 3.80; F14 -1.20 -0.79 7.72; P15 -0.05 0.00 6.97; F16 -0.17 1.37 7.75; F17 1.17 -0.60 7.77; H18 1.49 -0.71 4.74; H19 0.15 -0.05 3.07; H(l) 1.11 -0.70 1.01; H(l) -0.27 1.65 1.01; H(l) -1.61 -0.68 1.02"}, "notes": ["RuH2(PF3)4* is bound differently on the clean face (H to 1 Ru), so the two faces' values are of unlike states."], "doubts": ["Some of these results are doubtful; see the notes after them."], "notes_on_the_results": {"doubts": ["In rev-vdW-DF2 4 of 7 starts of RuH2(PF3)4* didn't stay as they were. The lowest of those became RuH2(PF3)3* + PF3*, 2.56 eV below the given state, which may be short-lived.", "On PET-MAD 21 of 56 starts of RuH2(PF3)4* broke up, so it may split where it reaches the slab, as most of those starts put it in a ready hole in the layer. Its state is only the lowest that stayed whole.", "In rev-vdW-DF2 3 of 4 starts of RuH2(PF3)4* on the clean face didn't stay as they were. The lowest of those became RuH(PF3)3* + PF3* + H*, 3.21 eV below the given state, which may be short-lived.", "On PET-MAD 17 of 112 starts of RuH2(PF3)4* on the clean face broke up, so it may split as it lands. Its state is only the lowest that stayed whole."]}, "run_times": ["a search for a fragment's layers with the learned potential PET-MAD (138 atoms): 2,236 s on 16 vCPUs (AMD EPYC).", "anneals by molecular dynamics, and relaxations with a learned potential, and not DFT (116 atoms): 110 s on one shared H100.", "relaxations with a learned potential, and not DFT, 2 runs (116 to 135 atoms): 1 to 2 s each on one shared H100.", "rev-vdW-DF2 relaxation of a slab in our DFT code, 11 runs (116 to 135 atoms): 65 to 2,985 s each on 16 vCPUs (AMD EPYC, Intel Xeon).", "rev-vdW-DF2 single point on a slab in our DFT code, with a search for lower electronic states, 6 runs (116 to 135 atoms): 39 to 4,014 s each on 16 vCPUs (AMD EPYC, Intel Xeon).", "a search for a fragment's poses with the learned potential PET-MAD (119 atoms): 2,589 s on 16 vCPUs (AMD EPYC).", "a search for a fragment's poses among spectators with the learned potential PET-MAD (135 atoms): 1,599 s on 16 vCPUs (Intel Xeon).", "a search for spectators' places around a held fragment with the learned potential PET-MAD (135 atoms): 79 s on 16 vCPUs (AMD EPYC).", "r²SCAN+rVV10 single point on a slab in our DFT code, with a search for lower electronic states, 4 runs (116 to 135 atoms): 326 to 1,000 s each on 16 vCPUs (AMD EPYC, Intel Xeon).", "optB88-vdW single point on a slab in our DFT code, with a search for lower electronic states, 4 runs (116 to 135 atoms): 128 to 325 s each on 16 vCPUs (AMD EPYC, Intel Xeon).", "RPBE single point on a slab in our DFT code, with a search for lower electronic states, 4 runs (116 to 135 atoms): 71 to 144 s each on 16 vCPUs (AMD EPYC, Intel Xeon).", "rev-vdW-DF2 force constants of an adsorbate by finite differences in our DFT code, 4 runs (135 atoms): 1,353 to 1,961 s each on 16 vCPUs (AMD EPYC, Intel Xeon).", "rev-vdW-DF2 relaxation with a molecule's height held in our DFT code, with the learned potential PET-MAD choosing the steps, 2 runs (135 atoms): 422 to 678 s each on 16 vCPUs (AMD EPYC, Intel Xeon).", "a run of our DFT code that needed more memory (135 atoms): 504 s on 16 vCPUs (Intel Xeon).", "rev-vdW-DF2 single point on a slab in our DFT code, with a search for lower electronic states (135 atoms): 446 s on 32 vCPUs (AMD EPYC)."]}